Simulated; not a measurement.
{"formula": "FrAgCu2Cl4", "space_group": "I222", "property": "effective masses", "method": {"name": "r²SCAN+rVV10 without spin–orbit coupling or phonons, as the bare bands' conductivity masses, averaged over each edge's carriers at 300 K", "program": "The DFT code and BoltzTraP2 26.3.1", "known_error": "In our tests against HSE06 with spin–orbit coupling, r²SCAN's mean masses were 8% off for the electrons of 12 semiconductors and 13% off for the holes of nine, which were mostly too light."}, "notes": ["A carrier's mass is the harmonic mean over directions.", "The distance to the next band is the least at one k-point, among the states within 0.1 eV of the edge.", "Coordinates of k are in the reciprocal axes of the conventional cell.", "The remaining notes are on the crystal's structure and ground state.", "Nearly all the compounds of Fr from which the hull is built are copies of like elements' compounds, so a missing competing phase is likelier than usual.", "r²SCAN binds monovalent Cu in halides too weakly against divalent Cu and the metal, by 0.3 to 0.5 eV for each Cu atom in our tests against measurement. So it makes the real CuCl, CuBr and CuI unstable, and halides with less Cu too stable.", "r²SCAN+rVV10 puts Cu's and Ag's filled d levels too high, so such a compound's gap is typically 1 to 2 eV too narrow, and can close."], "values": {"electron_mass_mₑ": 0.58, "electron_masses_by_direction_mₑ": {"along a": 0.48, "along b": 0.62, "along c": 0.68}, "electron_density_of_states_mass_mₑ": 0.58, "effective_density_of_conduction_states_at_300_K_per_cm3": 1.1e+19, "conduction_bottom_at": "Γ", "distance_to_the_next_conduction_band_eV": 1.31, "hole_mass_mₑ": 2.7, "hole_masses_by_direction_mₑ": {"along b": 1.9, "along c": 2.4, "along a": 5.5}, "hole_density_of_states_mass_mₑ": 2.6, "effective_density_of_valence_states_at_300_K_per_cm3": 1e+20, "valence_top_at": "zone-boundary point k = (0, 0, 1)", "distance_to_the_next_valence_band_eV": 0.53}, "structure": {"cell": {"a": 6.297, "b": 8.328, "c": 8.712}, "sites": [["Fr", "2a", 0, 0, 0], ["Ag", "2c", 0, 0, 0.5], ["Cu", "4j", 0, 0.5, 0.1493], ["Cl", "8k", 0.2493, 0.3306, 0.8264]], "relaxed_in": "r²SCAN+rVV10", "starting_structure": "a guess, made by putting other elements into another crystal's structure, with its cell estimated from like compounds, by learned potentials and a fit to DFT's volumes"}, "ground_state": {"method": "r²SCAN+rVV10", "program": "dft", "energy_above_hull_meV_per_atom": 61, "magnetic_order": "none"}, "run_times": {"this_property": ["r²SCAN+rVV10 single point with band energies (8 atoms, 45 k-points, bands at 51 k-points): 78 s on 4 vCPUs (Intel Xeon).", "r²SCAN+rVV10 single point with band energies, 4 runs (8 atoms, 45 k-points): from 25 s (bands at 134 k-points) to 43 s (bands at 320 k-points) on 16 vCPUs (Intel Xeon), summing to 2.3 min.", "BoltzTraP2, band interpolation and Boltzmann transport (8 atoms, 2 bands, 302 irreducible k-points): 5 s on 4 vCPUs (AMD EPYC).", "Together these used 43 vCPU-minutes."]}}